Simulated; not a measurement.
{"property": "capture of carriers at a defect's level", "host": "crystalline InGaZnO₄, with Ga and Zn ordered in rows", "formula": "InGaZnO4", "space_group": "P2/m", "defect": "a vacancy of Ga next to an interstitial H", "symbol": "v_Ga–H_i", "level": "(-1/-2)", "series": ["Capture at the levels of v_Ga–H_i in crystalline InGaZnO₄, with Ga and Zn ordered in rows", "Capture at the (-1/-2) level of v_Ga in crystalline InGaZnO₄, with Ga and Zn ordered in rows, alone and with a neighbouring defect", "Capture at the (-1/-2) level of H_i in crystalline InGaZnO₄, with Ga and Zn ordered in rows, alone and with a neighbouring defect"], "method": "Every value is calculated by DFT, and not measured, in our plane-wave PAW DFT code. Each is under its method's name: the screened hybrid HSE06; DD-r²SCAN, which is r²SCAN with a share of 1/ε∞ = 0.247 of unscreened exact exchange; the middle-range hybrid HISS; or plain r²SCAN, whose gap is too narrow. The cell has 168 sites, on r²SCAN's lattice, with one mean-value k-point and smooth cutoffs centred on 510 eV (HSE06 and HISS) and 540 eV (DD-r²SCAN and r²SCAN). Each charge's start came from a search of many sites, shapes and spins in r²SCAN and HSE06, on an earlier build. HSE06 relaxed those starts. To find two states that a downhill path joins, one charge's structure is then given the other charge and relaxed. Each method relaxed both states at those spins, and followed each along the line through the minima, with closed shells kept unpolarised. Lower electronic states were searched for at both minima's structures, and not at the other points. The points take a looser SCF tolerance than the default, which moved a test's energy by under 0.2 meV. Where the carrier leaves its orbital on the defect, the difference of the two curves is extended as a straight line. Levels have Kumagai and Oba's correction (Phys. Rev. B 89, 195205), and count from that method's own band edges. The ions beyond the cell are added, as a second vibration that a point charge displaces, to the relaxation energies, Huang–Rhys factors, light, barriers and cross-sections. Cross-sections follow Alkauskas, Yan and Van de Walle (Phys. Rev. B 90, 075202), on each method's anharmonic curves. All take HSE06's electron–phonon coupling with the bands within 26 meV of the edge, uncorrected for the cell's charge, and a point charge's Sommerfeld factor at HSE06's harmonic mean mass. That analysis is by our own code. There is no spin–orbit coupling, dispersion term, vibrational entropy or narrowing of the gap by vibrations.", "lab_check": {"result": "This kind missed most of the marks that were set before it was compared with measurements. Only its levels passed. The figures are HSE06's, mostly for Si, Ge and GaN, and no gate oxide or silicon nitride was checked.", "levels": "Passed in HSE06 and DD-r²SCAN, and missed in the other two. 55 of 57 were found, and missed by 0.13 eV on average (10% of the gap), and by up to 0.67. DD-r²SCAN's missed by 0.13, HISS's by 0.18 and r²SCAN's by 0.28. Differences within a host missed by 0.14 eV, which is 90% of their mean size, though those over 0.2 eV had the right sign in 93% of pairs. The only three in oxides (Ga₂O₃ and ZnO) were all about 0.4 eV too shallow (34 to 71% of their depth). HSE06's gaps of GaN and AlN are 8% too narrow, and the other hybrids' 5 to 16% too wide. Oxides' gaps may be further off.", "relaxation_energies": "Missed. 20 were too large by 0.17 eV on average (53% of the measured mean), as an offset and not a factor, and the other hybrids' were larger still. In GaN about 0.07 eV of that comes from how the measured ones are defined. Changes within a host were good to 28%, and those over 0.1 eV had the right sign in 96% of pairs. Ten phonon energies were 37% too low, largely as they leave out the ions beyond the cell.", "light": "Missed. All 16 energies were too low, by 0.45 eV on average (17%; DD-r²SCAN's missed by 12% and HISS's by 11%) and by up to 1.3 in ZnO, though changes over 0.2 eV within a host all had the right sign. Ten widths in GaN were within 11% on average, but their order was unreliable.", "cross_sections": "Missed badly. 30 of 44 got a value. The 16 that release under three times their relaxation energy were off by a median factor of 10, and by up to 10⁵. The other 14 were off by a median factor of about 6,000, and by up to 10¹⁰ or more, nearly all too low, as were all 7 at attractive centres.", "barriers": "Missed. The cross-sections' own had a value for only 11, which missed by 0.02 eV on average, or as much as their size. Of the 16 classical barriers on the curves, 8 were under 0.1 eV, and the rest were 0.12 to 2.3 eV. So a high barrier or a small cross-section here doesn't show that the real capture is slow."}, "known_error": "A random sample, of 69 levels of 25 defects, was repeated in HSE06 in a cell about twice as large, at one k-point. In gaps over 2 eV the levels moved by 0.3% of the gap on average, the relaxation energies by 1.5% of their mean and the barriers by 5% of theirs. In narrower gaps those were 1.3%, 7% and 27%, the last mostly in a few cases. Cross-sections typically moved under twofold, but at worst by over 10⁵ (in Ge). By the later, fuller set of those repeats, about one in nine distances between the minima, and one in seven Huang–Rhys factors, moved by 10% or more. Searching 26 crossings in all coordinates changed their barriers by about 20% of their mean, and lowered 5 by over 0.1 eV. In a small cell, VASP's HSE06 repeated 172 sums of the two relaxation energies to 0.3% of their mean in the wider gaps, and to 0.5% in the narrower. In one more it ended in another electronic state, and was 55% higher. A barrier that rests on an extended curve is rough. Searching 61 defects again, with three times the random moves, found a lower state at 7 of their 183 stable charges (4%).", "definitions": "Q is the mass-weighted distance along the straight line from the higher charge's minimum (x = 0) to the lower's (x = 1). A charge's relaxation energy is its energy at the other's structure above its own minimum. Its phonon energy is from the cell's curvature along Q about that minimum, and its Huang–Rhys factor counts the phonons in its relaxation. A barrier on the curves is the least classical energy at which the two states meet, with the carrier at its band's edge. Tunnelling or a crossing off the line can make a real activation energy far lower, and a repulsive centre's field adds to it. Marcus's is (released − λ)²/4λ, for the mean relaxation energy λ, where the two are within twofold. A capture is inverted if it releases more than the final charge's relaxation energy. Light's energies are vertical ones, between the level and that band's edge. They're given where they lie in the gap and both charges keep the carrier on the defect, and don't show that it glows. A width is at half height, for a Gaussian. It takes one vibration along the line for all those in the cell, and so is narrower than they would give wherever soft and stiff ones both take part. A cross-section is for direct capture by many phonons alone, into one final structure, and is the coefficient over √(3kT/m), with the density-of-states mass. It leaves out capture through excited or hydrogen-like states, other vibrations, Auger capture and light, so a real one can be far larger. The carrier is taken to be in its band, though many oxides trap holes by themselves. A host's atom between the sites, with an empty site beside it, has sometimes just swung aside by about 1 Å, with its bonds whole. A small v is a vacancy.", "notes_with_values_in_HSE06_unless_they_name_another_method": ["Some of these results are doubtful; see the notes after them."], "band_gap_eV": {"HSE06": 3.02, "DD-r²SCAN": 4.08, "HISS": 4.04, "r²SCAN": 1.79}, "level_above_valence_band_eV": {"HSE06": 1.29, "DD-r²SCAN": 1.92, "HISS": 1.81, "r²SCAN": 0.71}, "distance_between_the_minima_u½Å": {"HSE06": 3.35, "DD-r²SCAN": 3.81, "HISS": 3.95, "r²SCAN": 1.5}, "longest_move_of_an_atom_Å": {"HSE06": 0.19, "DD-r²SCAN": 0.22, "HISS": 0.23, "r²SCAN": 0.12}, "part_of_each_relaxation_energy_from_ions_beyond_the_cell_eV": 0.26, "states": [{"charge": -1, "net_spin_μB": 1, "structure_in_HSE06": "One H lies between the sites, with 1 O at 0.97 Å. A 5-fold site of Ga is empty, 0.96 Å from the H.", "relaxation_energy_eV": {"HSE06": 0.74, "DD-r²SCAN": 1.01, "HISS": 1.15, "r²SCAN": 0.42}, "phonon_energy_meV": {"HSE06": 21, "DD-r²SCAN": 22, "HISS": 23, "r²SCAN": 25}, "Huang_Rhys_factor": {"HSE06": 26.0, "DD-r²SCAN": 38.0, "HISS": 43.0, "r²SCAN": 10.0}}, {"charge": -2, "net_spin_μB": 0, "structure_in_HSE06": "One H lies between the sites, with 1 O at 0.98 Å. A 5-fold site of Ga is empty, 0.93 Å from the H.", "relaxation_energy_eV": {"HSE06": 1.16, "DD-r²SCAN": 1.34, "HISS": 1.43, "r²SCAN": 0.46}, "phonon_energy_meV": {"HSE06": 28, "DD-r²SCAN": 28, "HISS": 28, "r²SCAN": 27}, "Huang_Rhys_factor": {"HSE06": 36.0, "DD-r²SCAN": 43.0, "HISS": 45.0, "r²SCAN": 11.0}}], "electron_capture": {"reaction": "v_Ga–H_i(-1) + e⁻ → v_Ga–H_i(-2)", "centre": "repulsive", "energy_released_eV": {"HSE06": 1.73, "DD-r²SCAN": 2.16, "HISS": 2.23, "r²SCAN": 1.08}, "barrier_on_the_curves_eV": {"HSE06": 0.06}, "Marcus's_barrier_eV": {"HSE06": 0.16, "DD-r²SCAN": 0.21, "HISS": 0.17, "r²SCAN": 0.23}, "emitted_light_eV": {"HSE06": 0.57, "DD-r²SCAN": 0.82, "HISS": 0.8, "r²SCAN": 0.62}, "its_width_at_0_K_eV": {"DD-r²SCAN": 0.5, "HISS": 0.5, "r²SCAN": 0.36}, "absorbed_light_that_frees_the_carrier_eV": {"HSE06": 2.47, "DD-r²SCAN": 3.17, "HISS": 3.38, "r²SCAN": 1.51}, "doubts_on_the_cross_section": "With the coupling at v_Ga–H_i(-2) instead, HSE06 gives 9.5e-18 cm², though that coupling may be another orbital's.", "direct_multiphonon_cross_section_at_300_K_cm²": {"HSE06": 5.3e-20, "DD-r²SCAN": 1.4e-20, "HISS": 1.6e-20, "r²SCAN": 3.7e-21}, "its_range_among_the_hybrids_in_decades": 0.6, "in_HSE06": {"coupling_eV_per_u½Å": 0.0033, "coupling_taken_at": "v_Ga–H_i(-1)", "Sommerfeld_factor_at_300_K": 0.041, "coefficient_at_300_K_cm³_per_s": 1.2e-12, "cross_section_cm²": {"150 K": 8.3e-21, "450 K": 1.2e-19}, "its_activation_energy_near_300_K_eV": 0.06}}, "hole_capture": {"reaction": "v_Ga–H_i(-2) + h⁺ → v_Ga–H_i(-1)", "centre": "attractive", "energy_released_eV": {"HSE06": 1.29, "DD-r²SCAN": 1.92, "HISS": 1.81, "r²SCAN": 0.71}, "barrier_rests_on_an_extended_curve_in": "HSE06, DD-r²SCAN, HISS and r²SCAN", "barrier_on_the_curves_eV": {"HSE06": 0.09, "DD-r²SCAN": "0.2 to 0.4, by where the extension begins", "r²SCAN": 0.05}, "Marcus's_barrier_eV": {"HSE06": 0.03, "DD-r²SCAN": 0.12, "HISS": 0.05, "r²SCAN": 0.04}, "emitted_light_eV": {"HSE06": 0.55, "DD-r²SCAN": 0.91, "HISS": 0.66, "r²SCAN": 0.29}, "its_width_at_0_K_eV": {"DD-r²SCAN": 0.38, "HISS": 0.41}, "absorbed_light_that_frees_the_carrier_eV": {"HSE06": 2.45, "DD-r²SCAN": 3.26, "HISS": 3.24, "r²SCAN": 1.17}, "doubts_on_the_cross_section": "With the coupling at v_Ga–H_i(-2) instead, HSE06 gives 4.1e-15 cm², though that coupling may be another orbital's. A value over 2.1e-14 cm² passes what s-wave scattering allows at 300 K, so it only shows that the capture is very fast.", "direct_multiphonon_cross_section_at_300_K_cm²": {"HSE06": 6.1e-14, "HISS": 1.3e-14, "r²SCAN": 4.7e-14}, "its_range_among_the_hybrids_in_decades": 0.7, "in_HSE06": {"coupling_eV_per_u½Å": 0.018, "coupling_taken_at": "v_Ga–H_i(-1)", "Sommerfeld_factor_at_300_K": 35.0, "coefficient_at_300_K_cm³_per_s": 5e-07, "cross_section_cm²": {"150 K": 7.2e-14, "450 K": 6.3e-14}, "its_activation_energy_near_300_K_eV": 0.0}}, "agreement_between_methods": {"the_level_lies": {"in the gap's lower half": "HSE06, DD-r²SCAN, HISS and r²SCAN"}, "the_lower_barrier_on_the_curves_is": {"neither, within 0.05 eV or both too high": "HSE06", "the electron's": "HISS", "the hole's": "r²SCAN"}, "the_electron's_capture_is": {"inverted": "HSE06, DD-r²SCAN, HISS and r²SCAN"}, "the_hole's_capture_is": {"inverted": "HSE06, DD-r²SCAN, HISS and r²SCAN"}, "range_of_λ_among_the_hybrids_as_percent_of_its_mean": 30}, "atoms_in_HSE06": {"orbital_that_takes_the_carrier": "By Löwdin's projections at x = 0.5 and one k-point, which can make like atoms differ, it has 61% on O3 (mostly p) and 9% on O6 (mostly p), and 3% on the half of the atoms that is furthest from the defect.", "bonds_and_near_distances_that_change_most_Å_from_-1_to_-2": ["Zn3–O3 2.318 → 2.021", "In1–O5 2.829 → 2.566", "O2–O3 3.099 → 3.234", "O5–O2 4.593 → 4.726", "Zn3–O7 1.983 → 2.103", "Zn4–O3 2.004 → 1.900", "Ga2–O6 2.175 → 2.263", "Ga2–O3 1.886 → 1.800", "O5–O4 3.062 → 3.134"], "shortest_distances_between_a_vacancy's_neighbours_Å": ["O–O 2.86 → 2.92 (2.61 in the perfect crystal)", "O–O 3.00 → 3.00 (2.91 in the perfect crystal)", "O–O 3.06 → 3.13 (2.72 in the perfect crystal)", "O–O 3.09 → 3.14 (2.72 in the perfect crystal)", "O–O 3.10 → 3.23 (2.85 in the perfect crystal)", "O–O 3.23 → 3.24 (2.85 in the perfect crystal)"], "columns": "atom | place at x = 0, in Å from the defect's middle | move to x = 1, in Å | moments at x = 0 and 1, in μB | Bader charges likewise", "nearest_atoms": ["H1 | 0.42 0.23 0.05 | -0.04 0.01 -0.02 | 0.00 0.00 | 0.63 0.64", "O1 | 1.18 0.69 -0.36 | -0.02 -0.01 -0.02 | 0.00 0.00 | -1.30 -1.31", "O2 | -0.43 -0.19 2.02 | 0.03 -0.02 0.01 | 0.02 0.00 | -1.28 -1.28", "O3 | -2.19 0.89 -0.30 | -0.05 -0.01 -0.11 | 0.76 0.00 | -0.82 -1.31", "O4 | -0.36 -2.34 -0.40 | 0.00 0.00 -0.02 | 0.00 0.00 | -1.31 -1.31", "Zn1 | 2.88 -0.27 0.04 | -0.01 0.00 -0.01 | 0.00 0.00 | 1.36 1.36", "O5 | -0.40 -0.19 -2.58 | 0.03 -0.01 -0.13 | 0.01 0.00 | -1.32 -1.33", "Zn2 | 1.21 2.64 0.05 | -0.02 0.00 -0.01 | 0.00 0.00 | 1.36 1.36", "Ga1 | 1.18 0.69 -2.53 | 0.01 0.01 0.00 | 0.00 0.00 | 1.99 1.99", "Zn3 | -2.10 0.68 -2.61 | 0.01 0.03 0.19 | 0.03 0.00 | 1.36 1.36", "Zn4 | -3.79 -0.28 0.02 | 0.07 0.04 -0.01 | 0.01 0.00 | 1.36 1.35", "Ga2 | -2.09 2.75 0.00 | -0.01 -0.11 -0.05 | 0.01 0.00 | 1.99 1.97", "O6 | -2.06 2.62 -2.17 | 0.02 0.12 -0.14 | 0.08 0.00 | -1.30 -1.35", "O7 | -2.19 0.71 -4.59 | -0.02 0.01 0.07 | 0.01 0.00 | -1.31 -1.30", "In1 | -0.44 -0.26 -5.41 | -0.01 0.01 0.14 | 0.00 0.00 | 1.98 1.98"]}, "curves_in_HSE06": {"columns": "x | Q in u½Å | the cell's energy in eV above its own minimum, of v_Ga–H_i(-1) | of v_Ga–H_i(-2). Brackets mark a point that the curve leaves out, as one charge's electrons are changing their state there or before it, and a dash one that wasn't obtained.", "points": ["-1.97 | -6.60 | 2.609 | (6.284)", "-1.46 | -4.89 | 1.406 | 4.579", "-0.97 | -3.24 | 0.607 | 3.095", "-0.48 | -1.62 | 0.150 | 1.865", "0.00 | 0.00 | 0.000 | 0.900", "0.25 | 0.84 | 0.038 | 0.524", "0.50 | 1.67 | 0.146 | 0.242", "0.75 | 2.51 | 0.311 | 0.063", "1.00 | 3.35 | (0.478) | 0.000", "1.38 | 4.61 | (0.707) | 0.161", "1.72 | 5.75 | – | 0.630", "2.04 | 6.83 | – | 1.437", "2.35 | 7.87 | – | 2.649"]}, "host_crystal": {"primitive_cell_Å": ["6.6346 0.0248 0.0275", "-1.6479 2.8543 0.0000", "1.6985 0.9806 8.6074"], "supercell_matrix": [[-2, -3, 1], [0, 3, -1], [-1, -3, -1]], "nearest_image_Å": 13.2, "means_over_directions_in_r²SCAN": {"optical_permittivity": 4.05, "static_permittivity": 11.9, "mean_longitudinal_optical_phonon_meV": 70}, "masses_of_one_band_and_valley_in_HSE06": {"electron": {"density_of_states": 0.25, "harmonic_mean": 0.25}, "hole": {"density_of_states": 2.1, "harmonic_mean": 1.7}}}, "notes_on_the_results": {"notes_with_values_in_HSE06_unless_they_name_another_method": ["v_Ga–H_i(-1) is never the lowest charge (a negative U), by at least 0.02 eV: +1 and -2 are equal at 1.31 eV from the valence band's edge.", "In HSE06 the carrier changes its orbital on the defect between the minima. The curves keep to one orbital, so barriers beyond that change are less sure."]}, "run_times": ["HSE06 relaxation and search for lower electronic states in our DFT code, 3 runs (168 atoms): 25 to 53 s each on one H200.", "HSE06 in our DFT code: both charges' relaxations, the points of both curves, and the searches for lower electronic states (168 atoms): 233 s on one H200.", "HSE06 relaxation of the perfect supercell, and band edges in the primitive cell, in our DFT code (168 atoms): 20 s on one H200.", "HSE06 electron–phonon couplings with the band edges in our DFT code (168 atoms): 157 s on one H200.", "DD-r²SCAN in our DFT code: both charges' relaxations, the points of both curves, and the searches for lower electronic states (168 atoms): 409 s on one H200.", "DD-r²SCAN relaxation of the perfect supercell, and band edges in the primitive cell, in our DFT code (168 atoms): 27 s on one H200.", "HISS in our DFT code: both charges' relaxations, the points of both curves, and the searches for lower electronic states (168 atoms): 372 s on one H200.", "HISS relaxation of the perfect supercell, and band edges in the primitive cell, in our DFT code (168 atoms): 41 s on one H200.", "r²SCAN in our DFT code: both charges' relaxations, the points of both curves, and the searches for lower electronic states (168 atoms): 869 s on 32 vCPUs (AMD EPYC).", "r²SCAN relaxation of the perfect supercell, and band edges in the primitive cell, in our DFT code (168 atoms): 18 s on 32 vCPUs (AMD EPYC)."]}